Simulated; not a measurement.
{"formula": "LiNbO3", "space_group": "R3c", "property": "point defect", "of": {"defect": "Co on Nb's site"}, "method": {"name": "HSE06 supercell at one k-point, with the atoms relaxed from where r²SCAN left them after a search in PBEsol, and corrected for its size, with r²SCAN's changes of energy in a larger supercell of 190 atoms", "program": "VASP 6.6.1, with our DFT code for the band gap and the permittivities, and pydefect 0.10.1 for the correction", "known_error": "Twelve levels of V to Ni in five semiconductors, none an oxide or halide, lay 0.2 eV too near the valence band on average and up to 0.75; those tests had no larger supercell and no relaxation in the hybrid. This method failed a later check on 3d metals on a host atom's site, though it would have passed without the cases in Ge. It missed 10 of 29 measured levels, and we allowed at most a fifth. With each missed one put at a band edge, it was off by 22% of the gap on average, and a guess of mid-gap by 22%. That leaves out 16 more, which it hadn't settled or hadn't been run for. Of the 14 in hosts other than Ge it missed 1, and was off by 9%, against that guess's 22%."}, "notes": ["Charges from +4 to −4 were calculated, in a supercell of 80 atoms whose images lie 10.3 Å apart. There, at one mean-value k-point, away from Γ, VASP relaxed 65 defect structures with PBEsol, and then, with r²SCAN, the best at each charge that the defect held. A relaxation stops, often at its first step in the second functional, once it is predicted to gain under 4 meV more in the first or 8 meV in the second, and that gain is counted. One that runs out of steps may have up to 50 meV left. The size correction (after Kumagai and Oba) uses a static permittivity of 24 to 39 by axis.", "The remaining notes are on the crystal's structure and ground state.", "In a wide-gap oxide of Ti, V, Nb, Ta, Mo or W, the gap in r²SCAN is typically 0 to 15% below the measured edge of absorption, by our tests."], "caution": "Some of these results are doubtful; see the notes after them.", "structure": {"cell": {"a": 5.137, "c": 13.885}, "sites": [["Li", "6a", 0, 0, 0], ["Nb", "6a", 0, 0, 0.2178], ["O", "18b", 0.0448, 0.3436, 0.2808]], "relaxed_in": "r²SCAN", "starting_structure": "a measured one from the Crystallography Open Database"}, "values": {"stable_charges": null, "transition_levels": null}, "ground_state": {"method": "r²SCAN", "program": "our DFT code", "energy_above_hull_meV_per_atom": 0, "magnetic_order": "none"}, "notes_on_the_results": {"notes": ["VASP then relaxed the perfect cell and nine of the defect's structures in HSE06, on the same lattice. The perfect cell's atoms moved by up to 0.03 Å, which gained 0.18 eV, and the defect's structures were given the same moves beforehand. The valence-band top is the perfect cell's highest level, moved by r²SCAN's step from its k-point to the true top. The gap of 5.12 eV is HSE06's by our DFT code on r²SCAN's structure, plus the 0.09 eV by which relaxing widened it at the cell's k-point.", "With r²SCAN, VASP also relaxed the states that are stable or nearly so in a larger supercell, of 190 atoms whose images lie 13.7 Å apart, and corrected them likewise. That changed their energies by −0.11 eV at +4, +0.01 eV at +3, −0.02 eV at +2, −0.01 eV at +1, −0.01 eV at 0, +0.03 eV at −1, +0.06 eV at −2, +0.08 eV at −3 and +0.28 eV at −4. HSE06 wasn't run in that cell, and its energies at those charges are given the same changes. A still larger cell might move a level by up to as much again, either way.", "Its levels in HSE06 aren't settled, since not every run finished soundly.", "Counting from the valence-band top, the study from r²SCAN's energies, in HSE06's gap of 5.03 eV on r²SCAN's structure, has (+4/+3) at 0.88 eV; (+3/+1) at 1.30 eV; (+1/0) at 1.61 eV; (0/−1) at 1.83 eV; (−1/−2) at 2.23 eV; (−2/−3) at 3.03 eV.", "These further numbers aren't settled. By HSE06's own states, at +3, +1, −1, −2, −3 and −4, (+3/−1) lies 1.67 eV above the valence-band top, (−1/−2) lies 1.73 eV above the valence-band top, (−2/−3) lies 2.35 eV above the valence-band top and (−3/−4) lies 0.32 eV below the conduction-band bottom.", "This defect has settled charges or levels only in r²SCAN, so no other functional confirms them."]}, "run_times": {"this_property": ["Our DFT code, r²SCAN single point (10 atoms, 108 k-points): 6 s on 4 vCPUs (AMD EPYC).", "Our DFT code, HSE06 single point with band energies (10 atoms, 4×4×4 k-mesh, bands at 5 k-points): 23 s on 16 vCPUs (AMD EPYC).", "Our DFT code, r²SCAN single point with band energies (10 atoms, 6×6×6 k-mesh, bands at 4 k-points): 8 s on 4 vCPUs (AMD EPYC).", "Our DFT code, r²SCAN DFPT Γ-point phonons, permittivity and Born charges with their ground state (10 atoms, 108 k-points, further k-points of its own for the field's response): 26 s on 4 vCPUs (AMD EPYC 9R45).", "pydefect, finite-size charge corrections, 82 runs: 2 to 4 s each on 4 vCPUs, summing to 3.4 min.", "Its runs, timed or not, include those on the perfect crystal, and the semilocal search for the defect's structures."]}}